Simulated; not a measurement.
{"formula": "Ga2SbSe4", "space_group": "P4/nnc", "property": "spin–orbit splittings at the band edges", "method": {"name": "r²SCAN with spin–orbit coupling", "program": "dft", "known_error": "In our tests on 11 semiconductors with no atom heavier than tellurium, r²SCAN's split-off energies were typically 5% under the measured ones (in Carrier and Wei, arXiv:cond-mat/0403409), while its gaps are usually too narrow, and its spin splittings have had only one test against measurement (Sakano et al., arXiv:1205.3005)."}, "notes": ["The bands, and so the gap, were made self-consistent with spin–orbit coupling, with no atom moved.", "The crystal has an inversion, which with time reversal keeps every level twofold, so no band's spins are split.", "Coordinates of k are in the reciprocal axes of the conventional cell.", "The remaining notes are on the crystal's structure and ground state.", "The gap in r²SCAN+rVV10 is typically 20 to 30% too narrow, by our tests."], "values": {"r²SCAN_gap_without_the_coupling_eV": 2.06, "r²SCAN_gap_with_the_coupling_eV": 1.97, "valence_top_at": "near k = (0.5, 0.5, 0.33)", "conduction_bottom_at": "near k = (0.19, 0.19, 0)", "valence_spin_splitting_meV": 0, "valence_spin_splitting_coefficient_α_eV_Å": 0, "conduction_spin_splitting_meV": 0, "conduction_spin_splitting_coefficient_α_eV_Å": 0}, "structure": {"origin_choice": 2, "cell": {"a": 7.666, "c": 12.523}, "sites": [["Ga", "4c", 0.25, 0.75, 0.75], ["Ga", "4d", 0.25, 0.75, 0], ["Sb", "4e", 0.25, 0.25, 0.128], ["Se", "16k", 0.0746, 0.585, 0.126]], "relaxed_in": "r²SCAN+rVV10", "starting_structure": "a guess, made by putting other elements into another crystal's structure, and relaxing or resizing it with learned potentials"}, "ground_state": {"method": "r²SCAN+rVV10", "program": "dft", "energy_above_hull_meV_per_atom": 0, "magnetic_order": "none"}, "notes_on_the_results": {"notes": ["Without the coupling, neither edge is a threefold level that lies clear of the other bands, so no split-off energy is given."]}, "run_times": {"this_property": ["r²SCAN single point (28 atoms, 18 k-points): 26 s on 4 vCPUs (Intel Xeon).", "r²SCAN single point (28 atoms, 75 k-points): 8 s on 16 vCPUs (AMD EPYC).", "r²SCAN single point with band energies (28 atoms, 18 k-points, bands at 24 k-points): 14 s on 16 vCPUs (AMD EPYC).", "r²SCAN single point with band energies (28 atoms, 18 k-points, bands at 3 k-points): 25 s on 4 vCPUs (Intel Xeon).", "r²SCAN+SOC single point with band energies (28 atoms, 18 k-points, with a search for the band edges over many further k-points): 44 s on 16 vCPUs (AMD EPYC).", "Together these used 21 vCPU-minutes."]}}